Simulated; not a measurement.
{"step": "cyclo[CCHCHCHCHCH]* → cyclo[CCCHCHCHCH]* + H*", "face": "Ir(111)", "about": "Part of a network of reactions for the thermal atomic layer deposition of Ir on itself. The slab was cut from the crystal at rev-vdW-DF2's lattice (a = 3.859 Å), and is 11.1 Å thick, with its lowest 67% of atoms held. In rev-vdW-DF2's tests of this slab with Cl, CO and an adatom, a finer k-mesh than the energies' moved an energy of adsorption by up to 0.02 eV (1.0%), a wider cell (where the site was the same) by 0.05 eV (2.3%), and more held layers by 0.06 eV (2.9%), where the percentages are of those energies' mean size.", "method": "Plane-wave PAW DFT in our DFT code. rev-vdW-DF2 made the structures and vibrations, from starts that learned potentials proposed, and r²SCAN+rVV10, optB88-vdW and RPBE are single points on those structures. optB88-vdW is close kin to rev-vdW-DF2, so their agreement shows little, and RPBE has no dispersion, so it binds large fragments too weakly. A star marks what is adsorbed. Each fragment is alone in its cell on a clean face, where a film that grows is crowded and rough. Energies are electronic, with no zero-point energy unless they say so. The slab is Ir96, with its lowest 64 atoms held, in a cell of 1.03 nm² by 30 Å, with a dipole correction. Its k-mesh is 2×2 shifted for structures and 3×3 shifted for energies, which are extrapolated from a Gaussian smearing of 0.2 eV. Each energy had a search for lower electronic states. rev-vdW-DF2's also tested for a magnet, and the other methods have spin only where it found one. Wavenumbers are with the slab held still, so by the reduced mass the stretch of a bond to one of its atoms is too low, by up to about half where that atom is much the lighter. Reactants and products are each at their lowest found, and apart, from runs that aren't among those timed here. Atoms count as bonded within 1.22 times the sum of their covalent radii plus 0.1 Å, and hollows of different stacking aren't told apart.", "search": "The learned potential PET-MAD began 18 scans and 40 guesses with the bonds half made, and refined the lowest, which it also tried at 24 other places. Another learned potential climbed from 32 copies of the lowest tops. DFT tried 3 of the lowest paths, and a lower one may exist. Moves between sites and conformers are taken to be faster than the step. One calculator jumped between all these structures, which is the likely cause of any warning on its trajectory's energy.", "known_errors": ["Against 15 barriers of small molecules on Ru, Rh, Ir and NiAl, derived from measurements (three are those of functionals that match molecular beams, one of them RPBE), the mean absolute error was 0.41 eV (46% of the mean size) in rev-vdW-DF2, 0.50 (55%) in r²SCAN+rVV10, 0.35 (39%) in optB88-vdW and 0.16 (18%) in RPBE. On average rev-vdW-DF2 put the 7 from the gas 0.56 eV (77%) too low, the 5 splittings on the surface 0.29 eV (31%) too low and the 3 recombinations 0.28 eV (22%) too high. In rev-vdW-DF2, 29 differences between them of over 0.2 eV (0.87 on average) were 58% off, and 86% had the right sign. So rev-vdW-DF2 missed our pass mark (0.2 eV and 25%, with differences under 50% off and 85% right in sign). RPBE met it. Trends between faces are barely tested. No measured case had a halogen, a precursor or a large ligand, or was on Mo or a silicide.", "A random 162 steps were searched again on PET-MAD alone, about three times as hard and from another seed. In rev-vdW-DF2 its top was over 0.1 eV lower (about 14% of a typical barrier) in 24, and that much higher in 11. Only 10 of the lower ones were converged saddles that lead to the products, and those were at most 0.5 eV lower.", "As a test of the program alone, VASP made r²SCAN+rVV10 single points on the same structures for 1099 steps of smaller fragments without spin. Its barriers differed from our DFT code's by a mean 0.004 eV (0.6% of their mean size), and by at most 0.03."], "outcome": "The top is a saddle that was converged on DFT's forces, with a negative curvature along its mode. DFT relaxations from its two sides gave the structures before and after it. Those could stop at 0.05 eV/Å, so either may be a shelf and no true minimum.", "top_above_the_reactants_eV": {"rev-vdW-DF2": 1.01, "r²SCAN+rVV10": 1.17, "optB88-vdW": 0.84, "RPBE": 0.51, "range": "0.66 eV, 75% of their mean size (0.33 eV without RPBE)"}, "reaction_energy_eV": {"rev-vdW-DF2": 0.26, "r²SCAN+rVV10": 0.37, "optB88-vdW": 0.09, "RPBE": -0.25, "range": "0.62 eV, 256% of their mean size (0.28 eV without RPBE)", "signs": "differ, but only by RPBE's"}, "rates": {"about": "By transition-state theory, at kT/h over the highest in free energy of the top and the two sides, with no tunnelling, diffusion or count of equivalent paths. Where two fragments meet, a constant is per site, and is to be multiplied by both coverages. The adsorbate's atoms vibrate harmonically on a rigid slab, with imaginary modes and those under 50 cm⁻¹ raised to that, which understates the entropy of what is loosely bound.", "°C": [200, 300, 400], "forward": {"rev-vdW-DF2_zero_point_change_to_the_top_eV": -0.07, "rev-vdW-DF2_prefactor_over_the_top_at_300_°C_per_s": "7.6e+13", "log10_rate_constant_per_s": {"rev-vdW-DF2": [3.8, 5.6, 6.9], "r²SCAN+rVV10": [2.1, 4.2, 5.7], "optB88-vdW": [5.6, 7.1, 8.1], "RPBE": [9.1, 10.0, 10.6], "range": [7.0, 5.8, 4.9], "range_without_RPBE": [3.5, 2.9, 2.4]}}, "backward": {"rev-vdW-DF2_zero_point_change_to_the_top_eV": 0.04, "rev-vdW-DF2_prefactor_over_the_top_at_300_°C_per_s": "3.1e+12", "log10_rate_constant_per_s": {"rev-vdW-DF2": [4.1, 5.6, 6.6], "r²SCAN+rVV10": [3.6, 5.1, 6.2], "optB88-vdW": [4.1, 5.6, 6.6], "RPBE": [4.0, 5.5, 6.5], "range": [0.5, 0.5, 0.4], "range_without_RPBE": [0.5, 0.5, 0.4]}}}, "in_rev-vdW-DF2": {"apart": {"cyclo[CCHCHCHCHCH]*": "C to 1 Ir (×6)", "cyclo[CCCHCHCHCH]*": "C to 2 Ir (×2)", "H*": "H to 1 Ir"}, "along_the_path": {"before": {"eV_against_the_top_on_the_structures_mesh": -0.49, "parting_C2–H3_Å": 1.09, "bonded": "C to 2 Ir; C to 1 Ir (×2)"}, "top": {"eV_against_the_top_on_the_structures_mesh": 0.0, "parting_C2–H3_Å": 1.23, "bonded": "C to 2 Ir; C to 1 Ir; H to 1 Ir"}, "after": {"eV_against_the_top_on_the_structures_mesh": -0.64, "parting_C2–H3_Å": 2.7, "bonded": "C to 2 Ir (×2); H to 2 Ir"}}, "at_the_top": {"bonds_to_the_slab_Å": {"C1–Ir(s)": [2.05, 2.38], "C2–Ir(s)": [2.19], "H3–Ir(s)": [1.78]}, "own_bonds_Å": {"C1–C2": 1.44, "C2–H3": 1.23, "C2–C4": 1.42, "C4–C6": 1.39, "C6–C8": 1.41, "C1–C10": 1.43, "C8–C10": 1.39}, "bader_charge_e": -0.11, "bader_charges_e": {"C1": -0.19, "C2": -0.17, "C4": 0.0, "C6": 0.0, "C8": -0.0, "C10": -0.01}, "work_function_eV": {"clean": 5.75, "with_it": 4.71}, "d_band_centre_of_the_bonded_atoms_when_clean_eV": -2.13, "largest_move_of_a_slab_atom_Å": 0.11, "wavenumbers_cm-1": "42i 60 78 146 224 245 380 406 591 623 651 706 778 821 921 927 959 981 1014 1094 1149 1196 1236 1303 1379 1395 1497 1538 1830 3044 3081 3091 3103", "structure_Å": "C1 0.00 0.00 1.80; C2 0.84 -1.15 2.01; H3 2.05 -1.01 1.81; C4 0.64 -2.02 3.11; H5 1.30 -2.89 3.23; C6 -0.35 -1.73 4.02; H7 -0.51 -2.38 4.88; C8 -1.16 -0.59 3.87; H9 -1.94 -0.37 4.61; C10 -1.00 0.26 2.78; H11 -1.64 1.14 2.67; Ir(s) -0.91 -1.33 0.05; Ir(s) 0.45 1.05 0.10; Ir(s) 1.87 -1.38 0.08"}}, "run_times": ["a search for a fragment's poses with the learned potential PET-MAD (107 atoms): 302 s on 16 vCPUs (AMD EPYC).", "a search for a step's saddles with the learned potential PET-MAD (107 atoms): 1,356 s on 16 vCPUs (AMD EPYC).", "rev-vdW-DF2 search for a saddle and its ends in our DFT code, with the learned potential PET-MAD choosing the steps (107 atoms): 1,852 s on 16 vCPUs (AMD EPYC).", "rev-vdW-DF2 relaxation of a slab in our DFT code (96 atoms): 58 s on 16 vCPUs (AMD EPYC).", "rev-vdW-DF2 single point on a slab in our DFT code, with a search for lower electronic states, 3 runs (96 to 107 atoms): 37 to 466 s each on 16 vCPUs (AMD EPYC).", "r²SCAN+rVV10 single point on a slab in our DFT code, with a search for lower electronic states, 2 runs (96 to 107 atoms): 256 to 276 s each on 16 vCPUs (AMD EPYC).", "optB88-vdW single point on a slab in our DFT code, with a search for lower electronic states, 2 runs (96 to 107 atoms): 70 to 75 s each on 16 vCPUs (AMD EPYC).", "RPBE single point on a slab in our DFT code, with a search for lower electronic states, 2 runs (96 to 107 atoms): 52 to 85 s each on 16 vCPUs (AMD EPYC).", "searches for saddles and their ends with a learned potential, and not DFT (107 atoms): 27 s on one shared H100.", "rev-vdW-DF2 force constants of an adsorbate by finite differences in our DFT code, 2 runs (107 atoms): 715 to 787 s each on 16 vCPUs (AMD EPYC)."]}